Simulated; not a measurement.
{"material": "Ti₃Rh₅ on AlN(000-1)", "family": "contacts to nitride semiconductors", "design": {"semiconductor": "AlN", "face": "(000-1)", "contact": "Ti3Rh5"}, "name": "Ti₃Rh₅ on AlN(000-1)", "semiconductor": "AlN", "semiconductor_face": "(000-1)", "contact": "Ti3Rh5", "contact_structure": "relaxed from COD 1523696", "contact_space_group": "Pbam", "spin": "none, so any magnetic order is left out", "terminating_element": null, "segregated_element": null, "method": "Periodic cells of alternating semiconductor and contact, each with two interfaces and its own orientation of the contact, which takes the strain. The learned potential PET-MAD chose each cell's endings and arrangement. Our DFT code then relaxed all but the semiconductor's middle in r²SCAN (PAW, 480 eV). A barrier joins r²SCAN's Fermi level to the bulk's HSE06 band edges through the electrostatic potential in that middle, with spin–orbit coupling in the valence edge. It is the named face's, and the interface energy is the mean of that face's and the opposite one's. The interface energy is against the bulk semiconductor and the strained contact, whose strain energy is the learned potential's, at the chemical potentials given, which are in the middle of any range that is left free, and against the pure element for any added atoms. That with no reservoir has each cell at the potentials that favour it least, of those that the two crystals allow. A relaxation has settled once its forces are under 0.12 eV/Å and the next step promises under 0.03 eV, or once they are under 0.35 eV/Å and two steps have gained under 0.03 eV.", "check_against_measurements": {"summary": "This method failed its comparison with measurements on such contacts. Against published electron barriers of 13 contacts on GaN and AlN, it was 1.16 eV off (root mean square), though studies of n-type and p-type layers differ by more than that among themselves. Within one study, the difference between two contacts was 1.00 eV off, which is worse than the 0.42 eV of predicting none. AlGaN₂, BN, most compounds and interface energies are unchecked. That comparison came before the search was made to favour stoichiometric faces, and a rerun of most of its cases was still worse than predicting none. The calculated gaps of GaN and AlN are 3.15 and 5.61 eV, against a measured 3.43 (Liu et al., MRS Proceedings) and 6.02 (Physical Review B 82, 075208, 2010). So these values are this method's, and aren't known to be a real contact's.", "properties": {}}, "notes": ["with one cell, the barrier is that of the arrangement found, and another search could give a different one", "on this polar face the barrier is rough, as the potential's slope in the semiconductor's middle is followed in a straight line to the face", "every interface is clean and at 0 K; the search lets the outer 3 to 4 Å of each crystal mix, which for a reactive metal can take up most or all of the contact, as that may be only 11 Å thick", "the search is short and can miss the lowest arrangement, and the barriers have no image lowering or band bending", "the k-mesh is shifted to leave out the zone's centre, so states at a band's very edge aren't sampled; a negative barrier means that the Fermi level lies in the band, and its size is rough", "VASP supplied the band edges' small steps from the k-mesh to the true extrema, and the spin–orbit shift", "in choosing the cells, any more or less N than a stoichiometric face has was priced at whichever end of the semiconductor's range of chemical potentials favours it least", "the search could add or remove outer atoms, so the element that meets the contact needn't be the one that usually ends this face"], "electron_barrier_eV": 2.89, "hole_barrier_eV": 2.71, "hse06_band_gap_eV": 5.61, "interface_energy_J_per_m2": 2.37, "interface_energy_with_no_reservoir_J_per_m2": 2.45, "values_are": "means over the cells", "cells_without_a_result": 0, "barrier_standard_error_eV": 0.27, "barrier_standard_error_is": "from the 0.27 eV by which such a contact's cells usually scatter", "chemical_potentials_against_the_elements_eV": {"Al": -1.63, "N": -1.63, "Ti": -1.12, "Rh": -0.67}, "cells": [{"contact_face": "(010)", "contact_strains_percent": [0.8, 0.2], "area_angstrom2": 66.8, "formula": "Al72N72Rh44Ti27", "electron_barrier_eV": 2.89, "hole_barrier_eV": 2.71, "interface_energy_J_per_m2": 2.37, "rough_electron_barrier_at_the_opposite_face_eV": 2.68, "k_mesh": [6, 2, 1], "largest_force_eV_per_angstrom": 0.04, "relaxation_settled": true, "thickest_mixed_layer_angstrom": 0.0, "contact_atoms": 71, "contact_atoms_over_3.6_angstrom_from_the_semiconductors": 50, "structure_from_the_learned_potential": {"lattice_angstrom": [[4.659, 2.69, 0.0], [-6.212, 10.759, 0.0], [-0.068, -5.008, 38.381]], "species": ["Rh", "Rh", "Rh", "Ti", "Ti", "Ti", "Rh", "Rh", "Rh", "Ti", "Ti", "Ti", "Rh", "Rh", "Rh", "Rh", "Rh", "Rh", "Al", "Al", "Al", "Al", "Al", "Al", "Al", "Al", "N", "N", "N", "N", "N", "N", "N", "N", "Al", "Al", "Al", "Al", "Al", "Al", "Al", "Al", "N", "N", "N", "N", "N", "N", "N", "N", "Al", "Al", "Al", "Al", "Al", "Al", "Al", "Al", "N", "N", "N", "N", "N", "N", "N", "N", "Al", "Al", "Al", "Al", "Al", "Al", "Al", "Al", "N", "N", "N", "N", "N", "N", "N", "N", "Al", "Al", "Al", "Al", "Al", "Al", "Al", "Al", "N", "N", "N", "N", "N", "N", "N", "N", "Al", "Al", "Al", "Al", "Al", "Al", "Al", "Al", "N", "N", "N", "N", "N", "N", "N", "N", "Al", "Al", "Al", "Al", "Al", "Al", "Al", "Al", "N", "N", "N", "N", "N", "N", "N", "N", "Al", "Al", "Al", "Al", "Al", "Al", "Al", "Al", "N", "N", "N", "N", "N", "N", "N", "N", "Al", "Al", "Al", "Al", "Al", "Al", "Al", "Al", "N", "N", "N", "N", "N", "N", "N", "N", "Ti", "Ti", "Ti", "Rh", "Rh", "Ti", "Ti", "Rh", "Rh", "Rh", "Ti", "Rh", "Rh", "Rh", "Ti", "Ti", "Ti", "Rh", "Rh", "Rh", "Rh", "Rh", "Rh", "Ti", "Ti", "Ti", "Rh", "Rh", "Rh", "Rh", "Rh", "Rh", "Ti", "Ti", "Ti", "Rh", "Rh", "Rh", "Ti", "Ti", "Ti", "Rh", "Rh", "Rh", "Rh", "Rh", "Rh", "Ti", "Ti", "Ti", "Rh", "Rh", "Rh"], "cartesian_positions_angstrom": [[-1.513, 4.44, -14.906], [-3.592, 8.048, -14.779], [0.559, 0.845, -14.751], [2.871, 2.189, -14.756], [-1.273, 9.376, -14.751], [0.8, 5.776, -14.741], [-1.091, 7.06, -13.667], [0.97, 3.505, -13.651], [-3.103, 10.699, -13.578], [-3.271, 5.785, -13.294], [-1.23, 2.261, -13.291], [-5.364, 9.39, -13.177], [3.303, 2.55, -12.416], [-0.756, 9.545, -12.402], [1.22, 6.035, -12.338], [-1.164, 4.643, -12.263], [-3.154, 8.336, -12.2], [1.058, 1.094, -12.18], [-3.08, 10.774, -10.517], [-3.042, 5.342, -10.291], [-1.559, 2.76, -10.29], [1.564, 2.736, -10.285], [-1.504, 8.057, -10.262], [-0.014, 10.718, -10.237], [4.621, 2.694, -10.226], [0.022, 5.394, -10.14], [-3.101, 8.988, -9.763], [-4.635, 11.652, -9.758], [-1.571, 11.64, -9.711], [3.088, 3.642, -9.66], [0.046, 8.922, -9.65], [0.02, 3.582, -9.636], [-1.545, 6.295, -9.628], [1.566, 6.286, -9.566], [-3.105, 8.973, -7.794], [-4.652, 11.655, -7.794], [-1.567, 11.647, -7.784], [3.098, 3.603, -7.742], [0.012, 8.953, -7.735], [0.0, 3.58, -7.718], [-1.558, 6.28, -7.713], [1.56, 6.281, -7.68], [-6.207, 10.758, -7.219], [-4.657, 8.074, -7.214], [-3.113, 10.755, -7.209], [1.56, 2.676, -7.184], [-1.562, 8.083, -7.183], [-0.004, 5.376, -7.153], [-1.546, 2.687, -7.142], [-3.104, 5.386, -7.138], [-4.659, 8.075, -5.283], [-3.109, 10.757, -5.281], [1.553, 8.075, -5.241], [-1.558, 8.078, -5.265], [3.112, 5.375, -5.243], [-0.001, 5.378, -5.248], [0.004, -0.003, -5.285], [1.558, 2.68, -5.266], [-1.556, 11.654, -4.703], [1.552, 0.89, -4.693], [-0.005, 8.974, -4.689], [-3.112, 8.969, -4.692], [1.554, 6.276, -4.679], [-1.552, 6.284, -4.681], [3.111, 3.577, -4.69], [0.008, 3.582, -4.681], [-1.553, 11.656, -2.781], [1.553, 0.897, -2.781], [0.0, 8.966, -2.781], [-3.106, 8.966, -2.781], [1.553, 6.276, -2.781], [-1.553, 6.276, -2.781], [3.106, 3.586, -2.781], [0.0, 3.586, -2.781], [-4.659, 8.069, -2.193], [-3.106, 10.759, -2.193], [1.553, 8.069, -2.193], [-1.553, 8.069, -2.193], [3.106, 5.38, -2.193], [0.0, 5.38, -2.193], [0.0, 0.0, -2.193], [1.553, 2.69, -2.193], [-4.659, 8.069, -0.294], [-3.106, 10.759, -0.294], [1.553, 8.069, -0.294], [-1.553, 8.069, -0.294], [3.106, 5.38, -0.294], [0.0, 5.38, -0.294], [0.0, 0.0, -0.294], [1.553, 2.69, -0.294], [-1.553, 11.656, 0.294], [1.553, 0.897, 0.294], [0.0, 8.966, 0.294], [-3.106, 8.966, 0.294], [1.553, 6.276, 0.294], [-1.553, 6.276, 0.294], [3.106, 3.586, 0.294], [0.0, 3.586, 0.294], [-1.553, 11.656, 2.193], [1.553, 0.897, 2.193], [0.0, 8.966, 2.193], [-3.106, 8.966, 2.193], [1.553, 6.276, 2.193], [-1.553, 6.276, 2.193], [3.106, 3.586, 2.193], [0.0, 3.586, 2.193], [-4.659, 8.069, 2.781], [-3.106, 10.759, 2.781], [1.553, 8.069, 2.781], [-1.553, 8.069, 2.781], [3.106, 5.38, 2.781], [0.0, 5.38, 2.781], [0.0, 0.0, 2.781], [1.553, 2.69, 2.781], [-4.667, 8.077, 4.675], [-3.108, 10.759, 4.68], [1.558, 8.076, 4.674], [-1.555, 8.078, 4.666], [3.114, 5.373, 4.674], [0.007, 5.375, 4.665], [-0.003, -0.006, 4.684], [1.556, 2.685, 4.681], [-1.562, 11.652, 5.315], [1.549, 0.886, 5.292], [-0.006, 8.977, 5.264], [-3.114, 8.968, 5.287], [1.56, 6.274, 5.247], [-1.539, 6.289, 5.254], [3.108, 3.579, 5.296], [0.006, 3.581, 5.28], [1.559, 6.274, 7.12], [-1.514, 6.302, 7.133], [-0.008, 8.98, 7.144], [-3.117, 8.962, 7.175], [-4.673, 11.637, 7.181], [0.01, 3.587, 7.175], [3.098, 3.583, 7.194], [-1.569, 11.645, 7.221], [-3.084, 5.397, 7.652], [3.097, 5.394, 7.76], [0.024, 5.389, 7.752], [1.556, 2.656, 7.791], [-1.556, 8.097, 7.776], [0.002, 10.751, 7.817], [-1.563, 13.442, 7.829], [-3.135, 10.737, 7.838], [-2.996, 5.434, 9.476], [-1.564, 2.792, 9.64], [1.525, 2.652, 9.684], [-1.541, 8.082, 9.68], [0.04, 5.392, 9.668], [0.013, 10.686, 9.706], [4.614, 2.687, 9.719], [-3.181, 10.692, 9.726], [-1.505, 6.299, 10.136], [0.021, 3.599, 10.176], [3.053, 3.644, 10.231], [-1.58, 11.602, 10.25], [0.088, 8.873, 10.256], [1.532, 6.406, 10.265], [-4.701, 11.608, 10.43], [-3.128, 8.912, 10.422], [0.625, 7.571, 11.782], [2.682, 4.137, 12.097], [-1.728, 11.375, 12.182], [0.114, 3.138, 12.259], [-1.666, 6.436, 12.279], [-3.12, 8.366, 12.458], [1.196, 0.989, 12.518], [-1.075, 9.378, 13.344], [0.884, 5.622, 13.48], [3.18, 2.17, 13.471], [-1.588, 4.267, 13.585], [-5.026, 9.396, 14.051], [1.305, 8.524, 14.342], [-1.037, 1.978, 14.492], [-0.861, 7.102, 14.755], [1.251, 3.416, 14.796], [-2.797, 10.633, 14.807], [-2.91, 8.271, 15.618], [1.339, 1.044, 15.608], [-0.726, 4.727, 15.804], [-0.552, 9.628, 16.037], [3.68, 2.429, 16.104], [1.604, 6.074, 16.069], [-3.082, 5.764, 16.952], [-5.134, 9.318, 16.922], [-0.993, 2.171, 17.024], [-0.883, 7.045, 17.36], [-2.94, 10.596, 17.356], [1.218, 3.42, 17.379], [-3.416, 7.938, 18.424], [0.732, 0.756, 18.431], [-1.354, 4.369, 18.478], [-1.083, 9.295, 18.471], [3.069, 2.102, 18.484], [0.974, 5.71, 18.464], [0.768, 7.971, 19.562], [-1.288, 11.544, 19.552], [2.835, 4.389, 19.56], [-1.707, 6.563, 19.938], [-3.768, 10.11, 19.921], [0.371, 2.951, 19.928], [-1.657, 8.953, 20.881], [2.445, 1.749, 20.843], [0.38, 5.366, 20.856], [-3.976, 7.6, 21.195], [0.13, 0.417, 21.197], [-1.946, 4.028, 21.218], [0.646, 7.906, 22.198], [-1.4, 11.471, 22.179], [2.717, 4.328, 22.174], [-1.549, 6.634, 22.552], [-3.623, 10.192, 22.509], [0.504, 3.044, 22.508]]}, "structure_relaxed_in_r2scan": {"lattice_angstrom": [[4.659, 2.69, 0.0], [-6.212, 10.759, 0.0], [-0.185, -5.071, 38.403]], "species": ["Rh", "Rh", "Rh", "Ti", "Ti", "Ti", "Rh", "Rh", "Rh", "Ti", "Ti", "Ti", "Rh", "Rh", "Rh", "Rh", "Rh", "Rh", "Al", "Al", "Al", "Al", "Al", "Al", "Al", "Al", "N", "N", "N", "N", "N", "N", "N", "N", "Al", "Al", "Al", "Al", "Al", "Al", "Al", "Al", "N", "N", "N", "N", "N", "N", "N", "N", "Al", "Al", "Al", "Al", "Al", "Al", "Al", "Al", "N", "N", "N", "N", "N", "N", "N", "N", "Al", "Al", "Al", "Al", "Al", "Al", "Al", "Al", "N", "N", "N", "N", "N", "N", "N", "N", "Al", "Al", "Al", "Al", "Al", "Al", "Al", "Al", "N", "N", "N", "N", "N", "N", "N", "N", "Al", "Al", "Al", "Al", "Al", "Al", "Al", "Al", "N", "N", "N", "N", "N", "N", "N", "N", "Al", "Al", "Al", "Al", "Al", "Al", "Al", "Al", "N", "N", "N", "N", "N", "N", "N", "N", "Al", "Al", "Al", "Al", "Al", "Al", "Al", "Al", "N", "N", "N", "N", "N", "N", "N", "N", "Al", "Al", "Al", "Al", "Al", "Al", "Al", "Al", "N", "N", "N", "N", "N", "N", "N", "N", "Ti", "Ti", "Ti", "Rh", "Rh", "Ti", "Ti", "Rh", "Rh", "Rh", "Ti", "Rh", "Rh", "Rh", "Ti", "Ti", "Ti", "Rh", "Rh", "Rh", "Rh", "Rh", "Rh", "Ti", "Ti", "Ti", "Rh", "Rh", "Rh", "Rh", "Rh", "Rh", "Ti", "Ti", "Ti", "Rh", "Rh", "Rh", "Ti", "Ti", "Ti", "Rh", "Rh", "Rh", "Rh", "Rh", "Rh", "Ti", "Ti", "Ti", "Rh", "Rh", "Rh"], "cartesian_positions_angstrom": [[-1.34, 4.534, -14.923], [-3.417, 8.16, -14.813], [0.752, 0.933, -14.771], [3.037, 2.272, -14.742], [-1.101, 9.477, -14.737], [0.996, 5.884, -14.77], [-0.993, 7.094, -13.727], [1.041, 3.562, -13.698], [-3.014, 10.74, -13.606], [-3.171, 5.872, -13.296], [-1.112, 2.3, -13.285], [-5.267, 9.446, -13.184], [3.295, 2.62, -12.42], [-0.705, 9.493, -12.396], [1.243, 6.044, -12.382], [-1.14, 4.678, -12.294], [-3.142, 8.341, -12.195], [1.087, 1.083, -12.156], [-3.077, 10.772, -10.501], [-3.058, 5.357, -10.328], [-1.555, 2.748, -10.318], [1.564, 2.75, -10.296], [-1.498, 8.05, -10.267], [-0.013, 10.722, -10.248], [4.62, 2.692, -10.236], [0.017, 5.391, -10.152], [-3.092, 8.988, -9.742], [-4.632, 11.659, -9.746], [-1.566, 11.643, -9.694], [3.092, 3.639, -9.639], [0.04, 8.93, -9.632], [0.017, 3.583, -9.63], [-1.548, 6.29, -9.624], [1.563, 6.289, -9.584], [-3.107, 8.972, -7.803], [-4.654, 11.655, -7.808], [-1.567, 11.646, -7.791], [3.095, 3.6, -7.751], [0.008, 8.952, -7.745], [-0.003, 3.577, -7.734], [-1.563, 6.277, -7.73], [1.556, 6.28, -7.71], [-6.208, 10.758, -7.206], [-4.659, 8.074, -7.201], [-3.116, 10.755, -7.198], [1.555, 2.675, -7.173], [-1.566, 8.079, -7.173], [-0.006, 5.376, -7.15], [-1.552, 2.689, -7.139], [-3.107, 5.382, -7.135], [-4.662, 8.074, -5.286], [-3.112, 10.757, -5.286], [1.55, 8.072, -5.249], [-1.562, 8.075, -5.269], [3.107, 5.376, -5.252], [-0.004, 5.377, -5.255], [0.002, -0.003, -5.289], [1.554, 2.68, -5.27], [-1.558, 11.654, -4.695], [1.55, 0.89, -4.686], [-0.007, 8.972, -4.683], [-3.113, 8.968, -4.685], [1.552, 6.275, -4.673], [-1.554, 6.282, -4.676], [3.108, 3.578, -4.684], [0.004, 3.583, -4.676], [-1.553, 11.656, -2.781], [1.553, 0.897, -2.781], [0.0, 8.966, -2.781], [-3.106, 8.966, -2.781], [1.553, 6.276, -2.781], [-1.553, 6.276, -2.781], [3.106, 3.586, -2.781], [0.0, 3.586, -2.781], [-4.659, 8.069, -2.193], [-3.106, 10.759, -2.193], [1.553, 8.069, -2.193], [-1.553, 8.069, -2.193], [3.106, 5.38, -2.193], [0.0, 5.38, -2.193], [0.0, 0.0, -2.193], [1.553, 2.69, -2.193], [-4.659, 8.069, -0.294], [-3.106, 10.759, -0.294], [1.553, 8.069, -0.294], [-1.553, 8.069, -0.294], [3.106, 5.38, -0.294], [0.0, 5.38, -0.294], [0.0, 0.0, -0.294], [1.553, 2.69, -0.294], [-1.553, 11.656, 0.294], [1.553, 0.897, 0.294], [0.0, 8.966, 0.294], [-3.106, 8.966, 0.294], [1.553, 6.276, 0.294], [-1.553, 6.276, 0.294], [3.106, 3.586, 0.294], [0.0, 3.586, 0.294], [-1.553, 11.656, 2.193], [1.553, 0.897, 2.193], [0.0, 8.966, 2.193], [-3.106, 8.966, 2.193], [1.553, 6.276, 2.193], [-1.553, 6.276, 2.193], [3.106, 3.586, 2.193], [0.0, 3.586, 2.193], [-4.659, 8.069, 2.781], [-3.106, 10.759, 2.781], [1.553, 8.069, 2.781], [-1.553, 8.069, 2.781], [3.106, 5.38, 2.781], [0.0, 5.38, 2.781], [0.0, 0.0, 2.781], [1.553, 2.69, 2.781], [-4.671, 8.076, 4.682], [-3.112, 10.757, 4.686], [1.554, 8.075, 4.681], [-1.559, 8.076, 4.673], [3.111, 5.371, 4.68], [0.002, 5.373, 4.672], [-0.008, -0.009, 4.691], [1.552, 2.683, 4.689], [-1.566, 11.65, 5.308], [1.546, 0.884, 5.283], [-0.01, 8.976, 5.254], [-3.118, 8.967, 5.276], [1.556, 6.272, 5.233], [-1.543, 6.287, 5.244], [3.104, 3.578, 5.285], [0.003, 3.58, 5.271], [1.551, 6.268, 7.117], [-1.522, 6.298, 7.136], [-0.014, 8.976, 7.146], [-3.123, 8.962, 7.175], [-4.676, 11.632, 7.185], [0.003, 3.582, 7.179], [3.095, 3.58, 7.197], [-1.575, 11.643, 7.231], [-3.092, 5.39, 7.624], [3.087, 5.389, 7.737], [0.015, 5.382, 7.728], [1.552, 2.653, 7.769], [-1.564, 8.094, 7.75], [-0.002, 10.749, 7.795], [-1.566, 13.442, 7.814], [-3.14, 10.735, 7.828], [-3.017, 5.415, 9.465], [-1.585, 2.797, 9.634], [1.517, 2.647, 9.676], [-1.542, 8.071, 9.671], [0.036, 5.401, 9.662], [0.012, 10.672, 9.701], [4.608, 2.691, 9.727], [-3.192, 10.69, 9.741], [-1.524, 6.287, 10.098], [0.009, 3.596, 10.137], [3.039, 3.649, 10.201], [-1.582, 11.6, 10.228], [0.083, 8.86, 10.2], [1.52, 6.406, 10.234], [-4.712, 11.614, 10.416], [-3.135, 8.9, 10.401], [0.629, 7.637, 11.821], [2.741, 4.113, 12.08], [-1.644, 11.414, 12.168], [0.094, 3.138, 12.21], [-1.679, 6.469, 12.237], [-3.121, 8.39, 12.426], [1.206, 1.024, 12.514], [-1.046, 9.375, 13.332], [0.948, 5.648, 13.446], [3.25, 2.167, 13.465], [-1.542, 4.32, 13.51], [-5.034, 9.333, 14.141], [1.32, 8.534, 14.364], [-1.052, 1.99, 14.491], [-0.826, 7.125, 14.767], [1.277, 3.413, 14.777], [-2.837, 10.61, 14.782], [-2.921, 8.252, 15.65], [1.302, 1.025, 15.606], [-0.752, 4.705, 15.75], [-0.574, 9.628, 16.016], [3.659, 2.417, 16.094], [1.58, 6.068, 16.061], [-3.084, 5.773, 16.945], [-5.13, 9.326, 16.94], [-0.972, 2.173, 17.006], [-0.89, 7.023, 17.352], [-2.944, 10.609, 17.35], [1.208, 3.41, 17.361], [-3.358, 7.972, 18.435], [0.788, 0.786, 18.459], [-1.329, 4.382, 18.459], [-1.044, 9.311, 18.441], [3.109, 2.136, 18.476], [1.004, 5.718, 18.447], [0.841, 8.012, 19.553], [-1.213, 11.583, 19.545], [2.903, 4.434, 19.559], [-1.628, 6.6, 19.951], [-3.682, 10.151, 19.936], [0.427, 2.994, 19.938], [-1.557, 9.004, 20.885], [2.516, 1.799, 20.845], [0.47, 5.42, 20.864], [-3.878, 7.662, 21.184], [0.206, 0.458, 21.209], [-1.848, 4.087, 21.212], [0.718, 7.95, 22.16], [-1.33, 11.499, 22.165], [2.784, 4.373, 22.164], [-1.491, 6.671, 22.543], [-3.535, 10.226, 22.514], [0.576, 3.099, 22.504]]}}], "notes_on_the_results": {"notes": ["the search could add or remove atoms at the chemical potentials given, as if from a reservoir, and the interface energy includes what that gained; had the two crystals been their only source, with pure elements left over, the same cells would give 2.45 J/m², or less if those elements reacted in turn"]}, "run_times": ["structure search with the learned potential PET-MAD (215 atoms): 1,052 s on 16 vCPUs (AMD EPYC).", "r²SCAN relaxation in our DFT code (215 atoms): 643 s on 16 vCPUs (Intel Xeon).", "r²SCAN single point in our DFT code (215 atoms): 1,788 s on 16 vCPUs (Intel Xeon)."]}